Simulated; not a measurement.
{"formula": "Tl3SbS3", "space_group": "R3m", "property": "point defect", "of": {"defect": "Br on S's site"}, "method": {"name": "r²SCAN+rVV10 supercell at one k-point, searched from several starting structures in PBEsol, corrected for its size, and set against HSE06's band edges", "program": "VASP 6.6.1, with our DFT code for the band edges and the permittivity, and pydefect 0.10.1 for the correction"}, "notes": ["Charges from +3 to −3 were calculated, in a supercell of 56 atoms whose images lie 12.1 Å apart. There, at one mean-value k-point, away from Γ, VASP relaxed 23 defect structures with PBEsol, and then, with r²SCAN+rVV10, the best at each charge that the defect held. A relaxation stops, often at its first step in the second functional, once it is predicted to gain under 4 meV more in the first or 8 meV in the second, and that gain is counted. One that runs out of steps may have up to 50 meV left. The size correction (after Kumagai and Oba) uses a static permittivity of 18 to 24 by axis.", "Only the nearest neighbours are listed, so longer bonds may be left out.", "The remaining notes are on the crystal's structure and ground state.", "The gap in r²SCAN+rVV10 is typically 20 to 30% too narrow, by our tests.", "With spin–orbit coupling a gap in r²SCAN+rVV10 is usually too narrow, so it needn't be nearer the real one than the gap without."], "caution": "Some of these results are doubtful; see the notes after them.", "values": {"host_band_gap_eV": 1.93, "stable_charges": [1, 0], "further_charges_may_be_stable": true, "transition_levels": [{"charges": "+1/0", "above_valence_band_eV": null, "below_conduction_band_eV": null}], "formation_energy_with_fermi_level_at_valence_band_top_eV": {"+1": -0.28, "0": null, "-1": 3.24}, "formation_energy_with_fermi_level_in_mid_gap_eV": 0.69, "growth_for_these_energies": {"favours_the_defect": "most", "chemical_potentials_from_elements_at_0_K_eV": {"Br": -1.61, "S": -0.68}, "in_equilibrium_with": ["elemental Sb", "solid TlSbS₂", "solid Tl₆SBr₄ from the Materials Project"]}, "unpaired_electrons": {"+1": 0, "0": 1}}, "structure": {"cell": {"a": 9.525, "c": 7.39}, "sites": [["Tl", "9b", 0.128, 0.872, 0], ["Sb", "3a", 0, 0, 0.5694], ["S", "9b", 0.13, 0.87, 0.411]], "relaxed_in": "r²SCAN+rVV10", "starting_structure": "a calculated one from the Materials Project"}, "ground_state": {"method": "r²SCAN+rVV10", "program": "our DFT code", "energy_above_hull_meV_per_atom": 0, "magnetic_order": "none"}, "notes_on_the_results": {"notes": ["Aligned by the mean electrostatic potential, HSE06's valence-band top lies 0.17 eV below r²SCAN+rVV10's, and its conduction-band bottom 0.18 eV above r²SCAN+rVV10's, whose gap is 1.58 eV with the supercell's settings. These values leave out spin–orbit coupling, which narrows the ground state's gap by 0.32 eV. Unless it is said below, a deep level stays put while those edges move, so its depth changes by that edge's shift.", "It isn't known whether the defect can turn negative.", "At a charge of +1, it has 1 Sb at 2.84 Å and 3 Tl at 3.21 to 3.28 Å, where S had 1 Sb at 2.44 Å and 3 Tl at 3.03 Å. At a charge of 0 the defect has the localised electron. 40% of its orbital is on one Sb, with 10% on another Sb and 9% on one Br, up to 5.6 Å away. The first Sb's 3 bonds to S, of 2.40 to 3.00 Å, lengthen by between 0.03 and 0.09 Å, and its bond to Br, of 2.84 Å, lengthens by 0.32 Å.", "At a charge of −1 it or the atoms near it can rearrange, but the best such structure that was found misses being stable by 0.07 eV where it comes nearest: it has 5 Tl at 3.10 to 3.55 Å, 2 Sb at 3.18 to 3.25 Å and 2 S at 3.66 Å, where S had 1 Sb at 2.44 Å, 5 Tl at 3.02 to 3.49 Å and 2 S at 3.84 Å, and lies 0.4 Å off the site.", "The following capture's numbers are only for information, and aren't settled, since the energy of one of its two charges isn't. At a charge of 0 the defect can capture a hole from the valence-band top, which frees 1.52 eV. The atoms then move, by 5.2 amu^½ Å in mass-weighted distance, and give 0.33 eV to phonons, so the emission peaks at 1.18 eV. Of that relaxation, 0.11 eV is the correction for the cell's size, mostly for the ions' polarisation beyond it. The motion and its forces are only those within the cell. By the forces that set off that motion, the phonons' mean energy is 19 meV, and so the Huang–Rhys factor is 18. That makes the band 0.19 eV wide at half its height in the cold, and 0.32 eV at 300 K. The two states' parabolas cross 1.0 eV up, which is the classical barrier to capture without light. Any error in HSE06's gap passes into these energies.", "At a charge of 0 the electron is loosely trapped. In our tests such ones came out up to 1.1 eV deeper than in HSE06, so that charge's energy and levels aren't settled.", "These numbers aren't settled, and are only for information. With the Fermi level at the valence-band top, the formation energy came out at 1.24 eV at a charge of 0. A localised carrier's energy is from an orbital of the distorted cell without it, and moves with its band edge from r²SCAN to HSE06. Counted from the valence-band top, the runs put the level (+1/0) at 1.52 eV.", "Br₂ is taken as no richer than at 1000 K and 1 bar, and all else is at 0 K. With the Fermi level less than 0.28 eV above the valence-band top its energy is below zero, so it would form until it had pushed the Fermi level back. The supercell's shape and volume were held, and the strain around this Br reaches its images, so the formation energies may be too high or too low."], "on_the_method": {"known_error": "Twenty donors' levels were 0.15 eV from measured ones on average, but the seven deeper than 0.1 eV were 0.4 off and the worst 1.4; formation energies were 0.5 eV off for Schottky and Frenkel pairs, nearly all in halides, and a like calculation of neutral oxygen vacancies was 0.8 eV off."}}, "run_times": {"this_property": ["Our DFT code, r²SCAN single point, 2 runs (7 atoms): 7 s (54 k-points) and 9 s (6×6×6 k-mesh) on 4 vCPUs (AMD EPYC).", "Our DFT code, r²SCAN single point with band energies, 3 runs (7 atoms, 54 k-points): from 7 s (bands at 12 k-points) to 13 s (bands at 62 k-points) on 4 vCPUs (AMD EPYC), summing to 32 s.", "Our DFT code, HSE06 single point with band energies (7 atoms, 54 k-points, bands at 2 k-points): 30 s on 16 vCPUs (AMD EPYC).", "Our DFT code, r²SCAN single point with band energies (7 atoms, 100 k-points, bands at 4 k-points): 7 s on 4 vCPUs (AMD EPYC).", "Our DFT code, r²SCAN DFPT Γ-point phonons, permittivity and Born charges with their ground state (7 atoms, 100 k-points, further k-points of its own for the field's response): 26 s on 16 vCPUs (AMD EPYC).", "pydefect, finite-size charge corrections, 33 runs: 2 to 3 s each on 4 vCPUs (AMD EPYC), summing to 76 s.", "Its runs, timed or not, include those on the perfect crystal, and any on an element, but not those behind its hull of competing phases."]}}